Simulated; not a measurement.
{"formula": "CH2O2", "space_group": "Pna2_1", "property": "orbital make-up of the electronic states", "method": {"name": "r²SCAN+rVV10, with Löwdin's projections of the states", "program": "our DFT code", "known_error": "In our tests on 61 crystals, our DFT code and VASP agreed within 0.05 eV on a centre and 1 point on a share nine times in ten, but another choice of orbitals often changes a share by 10 to 60% of itself, and typically moves a centre by 0.1 eV, or by 0.3 for an early metal's d and 0.7 for a metal's p."}, "notes": ["Our DFT code projects the states on free atoms' orbitals, made orthogonal by Löwdin's method, and our own script averages over energy, so counts and shares are approximate.", "A shell's centre is the mean energy of the middle 80% of its filled states, over all its element's atoms, and its marks are the means around their 10% and 90% points. Its count includes its share of the bonds, so a formally empty shell has one too.", "What a shell has below the lowest energy that is counted, as in the 2s bands of N, O and F, is left out, so its count can be short.", "Energies are from the valence-band top, and states are counted down to −12 eV. A shell may have gaps between its marks, so its centre is a mean and needn't be a level. Weight in a distant band can pull a mark far out, and the centre too.", "The shares of the highest filled and the lowest empty state are means over any states that are degenerate with them. Those within 0.3 eV can differ, since a flatter band nearby can outweigh that state.", "The rest of the states lies in shells that aren't named, such as most elements' outer s, or in no orbital, as between the atoms.", "The remaining notes are on the crystal's structure and ground state.", "In a crystal of molecules, the gap in r²SCAN+rVV10 was typically 35 to 45% narrower than by G₀W₀ in our tests."], "structure": {"cell": {"a": 10.073, "b": 3.391, "c": 5.298}, "sites": [["C", "4a", 0.1583, 0.2028, 0], ["H", "4a", 0.1046, 0.0887, 0.1639], ["H", "4a", 0.14, 0.4794, 0.6883], ["O", "4a", 0.0829, 0.3769, 0.8346], ["O", "4a", 0.221, 0.6671, 0.4745]], "relaxed_in": "r²SCAN+rVV10", "starting_structure": "a calculated one from the Materials Project"}, "values": {"filled_shells": {"C 2p": {"electrons_per_atom": 2.0, "centre_eV": -5.47, "lower_mark_eV": -8.6, "upper_mark_eV": -3.3}, "H 1s": {"electrons_per_atom": 0.6, "centre_eV": -6.17, "lower_mark_eV": -10.0, "upper_mark_eV": -0.8}, "O 2p": {"electrons_per_atom": 4.7, "centre_eV": -3.2, "lower_mark_eV": -8.0, "upper_mark_eV": -0.2}}, "shares_within_0.3_eV_of_the_valence_band_top_percent": {"O 2p": 88, "H 1s": 9, "C 2p": 2, "the rest": 2}, "shares_within_0.3_eV_of_the_conduction_band_bottom_percent": {"C 2p": 60, "O 2p": 35, "the rest": 5}, "shares_of_the_highest_filled_state_percent": {"O 2p": 88, "H 1s": 8, "C 2p": 2, "the rest": 2}, "shares_of_the_lowest_empty_state_percent": {"C 2p": 62, "O 2p": 32, "the rest": 5}}, "ground_state": {"method": "r²SCAN+rVV10", "program": "our DFT code", "energy_above_hull_meV_per_atom": 119, "magnetic_order": "none"}, "run_times": {"this_property": ["Our DFT code, r²SCAN+rVV10 single point with density of states (20 atoms, 120 k-points, 1,056-point k-mesh for the density of states): 19 s on 16 vCPUs (AMD EPYC)."]}}